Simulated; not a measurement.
{"material": "amorphous Ta₅₂Zn₁₉Ti₁₇Ge₁₂ oxide", "nominal_atomic_percent": {"Ge": 3.91, "O": 67.43, "Ta": 16.94, "Ti": 5.54, "Zn": 6.19}, "how_its_cells_were_made": "The learned potential PET-MAD-S 1.6 cooled 6 melts of about 100 atoms (starting temperature 3600 to 4300 K) at 80 to 95 K/ps, with its pressure corrected to DFT's, to 45% of their starting temperature, and then to 300 K in a few ps. VASP, in r²SCAN+rVV10 without spin, then relaxed each glass's atoms and volume at 0 K. Springs kept the hot anions from pairing. So fast a quench leaves more disorder than a real glass has, and the composition may really crystallise or unmix.", "cell": "Number 3 of 6. One cell's values scatter about the glass's.", "atoms_in_the_cell": {"Ge": 4, "O": 66, "Ta": 16, "Ti": 6, "Zn": 6}, "structure": {"method": "A learned potential's quench, last relaxed in r²SCAN+rVV10 by our DFT code.", "cubic_cell_side_angstrom": 10.904, "positions_angstrom": {"Ge": [[5.37, 2.44, 10.03], [0.26, 3.51, 5.0], [2.32, 1.22, 6.08], [3.55, 1.6, 3.41]], "O": [[7.08, 1.54, 4.24], [9.5, 2.63, 2.52], [0.45, 4.8, 6.13], [0.97, 0.12, 8.98], [9.62, 7.03, 10.7], [3.58, 6.13, 10.04], [4.1, 0.29, 2.39], [0.65, 3.97, 3.34], [8.96, 0.72, 0.58], [7.08, 3.58, 2.28], [2.53, 2.07, 7.59], [1.71, 6.76, 0.81], [4.34, 4.15, 6.06], [4.25, 1.16, 9.65], [1.48, 8.22, 9.15], [7.07, 4.04, 5.3], [5.92, 9.39, 3.25], [1.18, 10.82, 6.18], [2.62, 5.74, 7.3], [6.27, 6.13, 7.15], [6.26, 10.47, 8.82], [7.57, 6.16, 9.82], [9.59, 2.78, 5.28], [3.69, 9.54, 10.83], [8.75, 10.72, 8.88], [3.17, 10.24, 7.85], [1.24, 4.23, 1.1], [0.05, 6.41, 2.69], [8.25, 10.55, 2.86], [8.98, 5.02, 3.82], [4.51, 3.04, 3.4], [8.26, 9.18, 0.37], [9.32, 4.13, 0.04], [1.9, 8.15, 6.52], [10.64, 2.61, 8.18], [2.3, 6.06, 4.22], [9.66, 6.46, 7.79], [4.87, 3.1, 0.66], [5.19, 3.69, 8.82], [7.05, 1.94, 10.24], [10.31, 9.15, 7.35], [0.13, 9.25, 0.51], [1.56, 2.39, 5.05], [3.66, 0.86, 5.01], [5.51, 5.61, 3.62], [8.52, 10.25, 5.62], [3.56, 5.31, 1.73], [0.09, 0.52, 2.34], [7.51, 1.52, 7.08], [4.93, 7.27, 5.5], [5.83, 8.13, 0.37], [5.9, 5.74, 0.91], [0.51, 2.05, 0.04], [6.09, 9.85, 6.09], [8.1, 7.41, 5.05], [7.64, 8.43, 7.56], [2.35, 3.54, 9.55], [6.11, 10.71, 0.58], [8.41, 4.24, 8.34], [3.99, 8.0, 2.09], [9.85, 8.69, 2.95], [2.19, 2.01, 2.43], [0.52, 5.6, 9.64], [8.0, 6.91, 2.16], [10.61, 7.19, 5.28], [4.76, 8.29, 8.34]], "Ta": [[1.11, 1.99, 9.12], [4.39, 10.21, 9.21], [8.17, 3.28, 3.89], [9.33, 6.93, 3.6], [9.82, 10.14, 1.71], [0.46, 2.43, 1.89], [9.43, 5.31, 9.56], [5.63, 5.25, 5.54], [9.23, 7.77, 6.65], [1.53, 6.38, 5.87], [7.6, 7.37, 0.42], [4.88, 9.75, 1.54], [7.63, 10.65, 7.36], [1.22, 9.61, 7.66], [7.16, 10.6, 4.3], [5.24, 4.25, 2.11]], "Ti": [[4.36, 6.75, 0.7], [1.55, 5.56, 2.49], [2.01, 5.04, 10.52], [5.85, 8.09, 6.89], [7.71, 10.9, 10.4], [0.51, 7.68, 10.66]], "Zn": [[6.61, 4.92, 8.6], [3.45, 3.91, 7.78], [8.92, 2.79, 7.23], [3.11, 7.21, 8.45], [8.3, 2.69, 0.76], [5.05, 7.6, 3.66]]}}, "density": {"method": "The volume that VASP's r²SCAN+rVV10 gave after the learned potential's quench.", "known_error": "It was 4% from the measured density (root mean square) in 45 oxide glasses and dense films.", "g_per_cm3": 6.3}, "thermal_conductivity": {"method": "Calculated by the harmonic theory of Allen and Feldman, in r²SCAN+rVV10 without spin, by our plane-wave PAW DFT code. That relaxed the cell's atoms again at its volume, to 0.003 eV/Å, and found its force constants by perturbation theory, at 500 eV and Γ. They were interpolated to 4×4×4 wavevectors, with the long-ranged forces of the Born charges. A mode's diffusivity sums its couplings to the others by the heat flux, and we gave that sum's delta function a Gaussian's standard deviation of 1.1 meV, which is four spacings of the lower half of the modes. The modes have Bose–Einstein statistics, and the structure is frozen at every temperature. Anharmonicity, the long free paths of sound waves, any electrons' heat and a film's interfaces are left out.", "known_error": "It usually reads low, and it failed its check on films. For about 55 bulk oxide glasses at room temperature, it gave a median 0.8 of the measured value, and 0.65 to 1.1 for eight in ten. About a quarter of those were measured as diffusivities, which we multiplied by our own heat capacities. For 19 oxide and nitride films the median was 0.8 too, but that range was 0.5 to 1.6, and it predicted the changes between one laboratory's films no better than assuming none. In–Zn and In–Ga–Zn oxides read 0.45 to 0.75, and no oxide of Hf or Zr could be checked. Other temperatures are nearly unchecked, and the cold values can be much lower still, as Si₃N₄'s was at 100 K.", "at_300_k_w_per_m_k": 0.711, "along_x_y_and_z_at_300_k_w_per_m_k": [0.623, 0.778, 0.732], "by_temperature_w_per_m_k": {"100 K": 0.368, "150 K": 0.498, "200 K": 0.592, "250 K": 0.66, "300 K": 0.711, "400 K": 0.777, "500 K": 0.815, "600 K": 0.839}}, "dielectric_response": {"method": "Perturbation theory in r²SCAN+rVV10 by our DFT code, on a shifted 2×2×2 mesh, with the ions' part from the harmonic modes at Γ. One soft mode can dominate that part in a cell.", "known_error": "These weren't themselves checked against measurements. In 356 oxide cells both constants were a median 2% above those of a method in VASP, whose static constant erred by about 25% against measured oxides. That one was 1.6 to 1.8 times too high for five of nine films with much La or Zr, and only 0.4 to 0.6 of the four highest measured constants, those of Nb₂O₅, SrTa₂O₆, LaLuO₃ and a bismuth borate.", "electronic_dielectric_constant": 4.21, "static_dielectric_constant": 18.0, "mean_born_charges_e": {"Ge": 3.96, "O": -2.39, "Ta": 6.16, "Ti": 4.81, "Zn": 2.39}}, "run_times": ["r²SCAN+rVV10 relaxation, perturbation theory with a field and Allen–Feldman sums in our DFT code (98 atoms): 527 s on 16 vCPUs (AMD EPYC)."]}